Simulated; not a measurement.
{"formula": "CuC2S2O6F6", "space_group": "P-1", "property": "one free layer's structure and bands, and the energy to peel it off the crystal", "method": {"name": "r²SCAN+rVV10, with HSE06 for the gap that is marked so", "program": "dft", "known_error": "Layers with moments or a Hubbard U are all but untested against measurement, and in our tests of r²SCAN+rVV10 on others its exfoliation energies lay within the wide scatter of measurements for three crystals and 35% under the one measurement for a fourth, the gaps of 11 monolayers were on average a fifth narrower than tunnelling spectra give on a substrate (which itself narrows them), and the ionisation energies of three dichalcogenides were within 0.15 eV of the usual values on a substrate, so that with the narrow gaps their affinities came out 0.4 to 0.6 eV too large, while wide-gap BN's ionisation energy was 1.5 eV too small. Those tests were all without HSE06."}, "notes": ["The gap is called direct or indirect in the zone of the layer's magnetic cell.", "Here k is in the reciprocal vectors of the layer's cell.", "The layer's values leave out spin–orbit coupling.", "The free layer keeps the order of spins that it has within the crystal, and no other was tried.", "The shortest contact between the crystal's layers is F–F.", "The layer was relaxed with about 14 Å of vacuum between its images, keeping its symmetry, and wasn't tested for distortions or unstable vibrations. Its cell is converged to about 0.3% by its stress, with any steps made between relaxations in fixed cells.", "The space group and the ground state are the bulk crystal's, as are the sizes of the errors in the later notes, though their warnings about the method hold for the layer too.", "The remaining notes are on the crystal's structure and ground state.", "r²SCAN binds monovalent Cu in oxides too weakly against divalent Cu and the metal, by about 0.1 eV for each Cu atom in our test against measurement. So it makes Cu₂O unstable against CuO and Cu, though the real one is stable.", "Without a U, the gap in r²SCAN+rVV10 of a compound with moments on an open d shell can be several times too narrow.", "r²SCAN+rVV10 can choose the wrong magnetic order, or give one to a crystal that really has none."], "caution": "Some of these results are doubtful; see the notes after them.", "values": {"exfoliation_energy_meV_per_Å2": 10.7, "exfoliation_energy_meV_per_atom": 13, "layer_band_gap_eV": 1.22, "layer_gap_is_direct": null, "layer_least_direct_gap_eV": 1.25, "layer_least_direct_gap_at": "a point near k = (0.43, 0.22)", "layer_band_gap_hse06_eV": 4.1, "layer_ionisation_energy_eV": 6.93, "layer_electron_affinity_eV": 5.7, "layer_magnetic_order": "antiferromagnetic", "layer_thickness_between_outermost_nuclei_Å": 7.89, "layer_strain_when_freed_percent": {"least": 0.0, "greatest": 0.2}, "layer_spacing_in_the_crystal_Å": 10.24, "shortest_contact_between_layers_Å": 2.9}, "structure": {"free_layer": {"layer_group_in_its_standard_setting": "p-1", "cell": {"a": 4.874, "b": 8.354, "gamma": 92.99}, "columns": ["element", "x", "y", "height_Å", "moment_within_its_sphere_μB"], "atoms": [["Cu", 0.0, 0.0, 0.0, 0.74], ["Cu", 0.5, 0.5, 0.0, -0.74], ["C", 0.0542, 0.3184, -3.442, 0.0], ["C", 0.5542, 0.8184, -3.442, 0.0], ["C", 0.4458, 0.1816, 3.442, 0.0], ["C", 0.9458, 0.6816, 3.442, 0.0], ["S", 0.0201, 0.3204, -1.6, 0.0], ["S", 0.5201, 0.8204, -1.6, 0.0], ["S", 0.4799, 0.1796, 1.6, 0.0], ["S", 0.9799, 0.6796, 1.6, 0.0], ["O", 0.2304, 0.8282, -1.347, 0.01], ["O", 0.7304, 0.3282, -1.347, -0.01], ["O", 0.1852, 0.4646, -1.209, -0.03], ["O", 0.6852, 0.9646, -1.209, 0.03], ["O", 0.1434, 0.1714, -1.196, 0.04], ["O", 0.6434, 0.6714, -1.196, -0.04], ["O", 0.3566, 0.3286, 1.196, -0.04], ["O", 0.8566, 0.8286, 1.196, 0.04], ["O", 0.3148, 0.0354, 1.209, 0.03], ["O", 0.8148, 0.5354, 1.209, -0.03], ["O", 0.2696, 0.6718, 1.347, -0.01], ["O", 0.7696, 0.1718, 1.347, 0.01], ["F", 0.4435, 0.9475, -3.943, 0.0], ["F", 0.9435, 0.4475, -3.943, 0.0], ["F", 0.4224, 0.6874, -3.921, 0.0], ["F", 0.9224, 0.1874, -3.921, 0.0], ["F", 0.3173, 0.3186, -3.785, 0.0], ["F", 0.8173, 0.8186, -3.785, 0.0], ["F", 0.1827, 0.1814, 3.785, 0.0], ["F", 0.6827, 0.6814, 3.785, 0.0], ["F", 0.0776, 0.8126, 3.921, 0.0], ["F", 0.5776, 0.3126, 3.921, 0.0], ["F", 0.0565, 0.5525, 3.943, 0.0], ["F", 0.5565, 0.0525, 3.943, 0.0]], "relaxed_in": "r²SCAN+rVV10"}, "bulk_crystal": {"cell": {"a": 4.723, "b": 4.868, "c": 10.525, "alpha": 87.84, "beta": 77.39, "gamma": 61.93}, "sites": [["Cu", "1a", 0, 0, 0], ["C", "2i", 0.4438, 0.7936, 0.336], ["S", "2i", 0.4492, 0.2722, 0.8437], ["O", "2i", 0.1393, 0.2574, 0.8815], ["O", "2i", 0.2747, 0.994, 0.1171], ["O", "2i", 0.4189, 0.5745, 0.869], ["F", "2i", 0.1607, 0.7896, 0.3825], ["F", "2i", 0.3194, 0.4334, 0.6162], ["F", "2i", 0.4133, 0.0675, 0.3706]], "relaxed_in": "r²SCAN+rVV10", "starting_structure": "a measured one from the Crystallography Open Database"}}, "ground_state": {"method": "r²SCAN+rVV10", "program": "dft", "energy_above_hull_meV_per_atom": 128, "magnetic_order": "antiferromagnetic"}, "notes_on_the_results": {"notes": ["The layer's gap comes out indirect, with its valence top at k = (0.5, −0.5) and its conduction bottom at k = (0, 0.5), but by under 0.1 eV, too little for the method to settle.", "In HSE06, by the DFT code, at the same positions and without spin–orbit coupling, the layer's gap is 4.10 eV. The crystal's gap in HSE06 is 4.09 eV.", "The cell given is the layer's magnetic one, with 2 times the area of its chemical cell."]}, "run_times": {"this_property": ["r²SCAN+rVV10 single point, 8 runs (34 atoms, spin-polarised): from 9 s (45 k-points) to 15 s (15 k-points, cell with vacuum) on 16 vCPUs (AMD EPYC), summing to 98 s.", "r²SCAN+rVV10 relaxation in a fixed cell, 5 runs (34 atoms, 15 k-points, spin-polarised, cell with vacuum): from 16 s (7 steps) to 24 s (9 steps) on 16 vCPUs (AMD EPYC), summing to 1.7 min.", "r²SCAN+rVV10 single point with band energies, 2 runs (34 atoms, 15 k-points, spin-polarised, cell with vacuum): 40 s (bands at 43 k-points) and 47 s (bands at 54 k-points) on 16 vCPUs (AMD EPYC).", "HSE06 single point with band energies (34 atoms, 8 k-points, bands at 2 k-points, spin-polarised, cell with vacuum): 56 s on 32 vCPUs (AMD EPYC).", "HSE06 single point with band energies (34 atoms, 20 k-points, bands at 4 k-points, spin-polarised): 80 s on 16 vCPUs (AMD EPYC).", "Together these used 2.1 vCPU-hours."]}}